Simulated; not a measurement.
{"material": "amorphous SiO₂/largely crystalline HfO₂ with an oxide layer of 50% V and 50% W", "family": "dipole layers between amorphous silica and largely crystalline hafnia", "design": {"dopant": "V", "codopant": "W", "share": 50}, "added_cations_1e14_per_cm2": {"V": 3.63, "W": 3.63}, "method": "Learned potentials made this structure. NEP89 quenched the two films, and PET-MAD relaxed them, and then, with every mass set to 25 u, melted the middle of the stack at 5000 K, held it at 3200 K for 4.5 ps, cooled it to 1400 K in 9 ps and then to 100 K, and relaxed it. r²SCAN at 500 eV (PAW, Γ point, dipole correction) then relaxed it for up to 12 steps, towards 0.12 eV/Å. Atoms tagged 0 stayed where the potentials put them, and those tagged 2 moved as one body. The undoped stacks' and crystalline oxides' values were calculated beforehand in the DFT code, with the same PAW files. A threshold shift is the vacuum step of a blank, which is the same stack with a layer of HfO₂, less this stack's. Each film's order is measured by the strongest Bragg peak of its outermost 12 cations, which is 1 in a perfect crystal. With only that many atoms, even a glass has a sizeable peak by chance. They are mostly atoms that are held during the melt, so either film can be less ordered nearer the layer. A cell counts only if a chain of bonds to oxygen joins the silica to the hafnia. By our own rule, a bond is within 1.25 times the sum of two covalent radii, or 3.1 Å for Ag, Cd, Hg, Tl, Pb, Bi and Po. This test wasn't applied to the blank's cells, or to those of the check against measurements.", "check_against_measurements": "This method missed its check: for six elements, differences between mean shifts were 0.32 V off, where 0.25 was allowed and predicting no change gives 0.44. That supports a large change's direction, and not its size. The other quantities are unchecked. No measured shift was compared for V. No measured shift was compared for W.", "limits": "There is no silicon channel, gate metal or fixed charge, and the layer was put at the interface by hand. The potentials have no explicit long-range electrostatics. PET-MAD's energies favour large dipoles more than r²SCAN's do, so it probably exaggerates differences between layers. The slab's free faces can set its gap. The melt's height is fixed by an assumed volume for each oxide, which the added thickness mostly repeats.", "zero_of_the_shifts": "The blank only adds HfO₂ to HfO₂, which should shift nothing, yet its vacuum step lies 0.26 ± 0.05 V from that of the stack with no layer, for an unknown cause. So the zero of these shifts is unsure by about that much, and those from the blank were mostly more negative than the measured ones. This layer's mean shift is negative from the blank and positive from the stack with no layer, so the calculation doesn't show which way it moves a threshold.", "threshold_shift_of_all_cells_V": {"mean": -0.227, "standard_error": 0.069, "cells": 107, "mean_from_the_stack_with_no_layer": 0.031}, "r2SCAN": {"vacuum_step_hafnia_less_silica_eV": -2.057, "slab_gap_eV": 2.731, "highest_filled_state_shares": {"O": 0.95, "Si": 0.0, "Hf": 0.01, "V": 0.03, "W": 0.02}, "lowest_empty_state_shares": {"O": 0.31, "Si": 0.01, "Hf": 0.03, "V": 0.37, "W": 0.28}, "threshold_shift_V": 0.767, "largest_force_left_eV_per_angstrom": 0.118, "dopants": {"V": {"effective_coordination_number": 3.73, "oxygen_bond_angstrom": 1.699, "share_of_its_oxygens_on_Si": 0.31, "share_of_its_oxygens_on_Hf": 0.44}, "W": {"effective_coordination_number": 4.36, "oxygen_bond_angstrom": 1.825, "share_of_its_oxygens_on_Si": 0.1, "share_of_its_oxygens_on_Hf": 0.65}}, "strongest_Bragg_peak_of_the_outermost": {"Hf": 1.0, "Si": 0.69}, "fewest_bonds_to_cut_to_part_the_films": 6, "Si_O_Si_bridges": 44, "oxygens_on_one_Si": 8, "O_O_bonds": 0}, "structure_from_the_learned_potentials": {"cell_angstrom": [10.5, 10.5, 31.0], "elements": "O Si O Si O O O Si Si Si Si O O O O O O O Si O O O O O O O O Si Si O O O Si Si Si Si O O O O O Si O Si Si O O Si O O O Si Si Si O O Si O O O O O O O O O O Si Si O O Si O O O Hf Hf O O O O Hf Hf O O Hf O O O Hf Hf O Hf O O O O O O Hf Hf Hf O Hf Hf O O O O O O O O O Hf Hf Hf O O O O Hf Hf O O O Hf O O Hf O Hf Hf O Hf O O O O Hf O O O O V O O O O O O O O V O O O W W O O W O O O O V W O O O O V O", "tags": "000111001000100001110011001000101100001100001110000111111100111110111110122111221122221221111121112222111211111111122221222222111121212122122222111111111111111111111111111111", "positions_angstrom": [[5.39, 8.342, 6.081], [2.246, 3.444, 6.165], [2.34, 6.485, 8.149], [3.582, 8.95, 11.134], [9.101, 5.22, 10.944], [7.2, 8.213, 13.599], [1.194, 2.421, 5.447], [0.856, 8.887, 6.663], [7.799, 4.47, 10.328], [4.861, 2.137, 6.779], [2.404, 6.354, 6.52], [0.125, 1.775, 7.772], [9.527, 9.498, 10.786], [1.341, 10.381, 6.226], [5.27, 7.155, 8.396], [6.27, 3.005, 6.791], [5.158, 4.375, 8.64], [3.224, 3.686, 10.098], [1.972, 1.125, 11.332], [5.475, 6.417, 13.245], [3.773, 2.955, 5.872], [7.704, 4.504, 8.675], [9.181, 9.929, 13.439], [3.984, 4.628, 12.323], [3.962, 6.274, 6.151], [1.108, 8.76, 8.261], [2.534, 8.071, 10.285], [6.443, 4.4, 7.644], [5.823, 9.786, 6.694], [7.312, 9.922, 6.106], [7.275, 0.345, 10.306], [1.628, 7.661, 5.925], [5.557, 5.026, 12.455], [6.954, 1.743, 11.01], [0.986, 2.712, 8.752], [5.941, 8.342, 9.252], [6.418, 5.698, 6.652], [5.719, 9.681, 8.323], [3.16, 0.025, 11.11], [0.648, 8.384, 12.673], [4.353, 1.982, 8.33], [0.433, 1.247, 6.269], [5.031, 0.62, 6.221], [8.786, 10.09, 6.658], [10.237, 9.69, 12.245], [5.07, 8.62, 10.595], [3.479, 8.425, 12.67], [1.553, 7.498, 9.162], [9.752, 8.802, 6.395], [9.444, 0.815, 5.806], [1.853, 4.984, 5.83], [2.725, 3.91, 11.62], [0.152, 5.131, 10.468], [6.211, 7.224, 14.406], [0.736, 0.452, 12.116], [2.449, 2.419, 12.207], [8.214, 9.145, 14.474], [5.497, 2.384, 10.6], [0.121, 3.906, 9.399], [8.699, 10.322, 8.274], [7.521, 8.309, 9.589], [6.452, 5.08, 11.072], [1.853, 8.648, 17.167], [0.403, 6.605, 9.841], [1.493, 1.672, 9.888], [2.088, 3.343, 7.764], [1.347, 4.796, 11.551], [8.315, 9.749, 9.741], [4.572, 3.104, 9.458], [8.016, 2.895, 10.635], [7.155, 1.444, 12.576], [5.295, 6.881, 6.794], [7.499, 2.222, 15.355], [7.72, 0.57, 25.549], [7.391, 9.32, 23.735], [4.866, 5.598, 21.243], [4.847, 2.391, 21.47], [3.486, 3.83, 21.178], [10.16, 0.575, 25.498], [4.863, 9.327, 23.539], [8.659, 3.881, 21.924], [6.066, 0.846, 16.309], [1.029, 4.07, 24.024], [2.469, 4.069, 25.551], [4.91, 7.575, 25.497], [8.865, 5.821, 25.124], [0.733, 4.217, 21.898], [7.719, 4.07, 25.553], [2.142, 2.32, 23.736], [9.906, 2.379, 21.425], [9.279, 5.662, 21.617], [0.782, 9.425, 19.922], [2.155, 6.708, 16.831], [5.718, 7.545, 21.561], [2.47, 0.57, 25.55], [5.711, 2.222, 19.726], [0.215, 3.595, 17.808], [0.698, 0.514, 21.953], [7.392, 2.322, 23.737], [3.614, 5.82, 25.125], [3.615, 9.319, 25.124], [6.279, 4.072, 24.026], [5.238, 1.656, 14.419], [1.816, 4.374, 20.16], [9.867, 9.31, 21.393], [2.142, 9.32, 23.736], [5.398, 9.611, 17.513], [5.95, 4.08, 21.956], [2.958, 3.325, 18.646], [3.595, 5.099, 16.646], [2.205, 6.95, 14.756], [5.341, 2.834, 17.054], [6.103, 0.681, 21.927], [10.127, 5.134, 19.811], [1.978, 0.538, 20.269], [1.028, 0.571, 24.025], [8.865, 2.321, 25.126], [10.16, 4.076, 25.495], [10.114, 2.328, 23.54], [7.524, 5.97, 20.398], [7.72, 7.57, 25.55], [1.029, 7.571, 24.022], [8.865, 9.32, 25.125], [2.469, 7.569, 25.548], [10.113, 9.33, 23.539], [10.113, 5.829, 23.539], [4.925, 9.548, 21.433], [0.654, 7.546, 21.724], [8.834, 0.594, 21.057], [7.316, 1.106, 19.691], [2.142, 5.819, 23.736], [1.916, 7.659, 20.114], [6.279, 7.571, 24.024], [3.592, 0.758, 21.414], [6.278, 0.57, 24.024], [7.272, 10.044, 15.388], [7.392, 5.82, 23.738], [10.16, 7.576, 25.495], [1.051, 2.37, 20.171], [3.614, 2.32, 25.126], [4.864, 2.326, 23.542], [4.909, 4.075, 25.497], [4.91, 0.572, 25.496], [4.863, 5.829, 23.541], [2.083, 8.292, 13.732], [5.068, 5.084, 19.2], [0.194, 6.313, 16.562], [9.101, 8.047, 15.351], [6.497, 9.502, 20.107], [7.341, 0.821, 17.845], [6.692, 7.423, 18.354], [5.131, 7.962, 15.394], [8.5, 5.037, 17.326], [5.424, 8.018, 17.165], [6.361, 4.044, 13.443], [3.348, 8.973, 20.376], [2.648, 0.466, 18.426], [4.365, 4.05, 17.872], [9.008, 6.199, 15.837], [4.02, 7.409, 17.786], [3.929, 0.511, 16.108], [7.391, 7.772, 20.042], [8.919, 8.497, 19.522], [8.732, 2.725, 19.498], [9.316, 5.268, 14.464], [1.823, 6.094, 18.794], [6.62, 2.393, 13.966], [2.344, 10.438, 16.697], [1.063, 0.982, 16.283], [8.477, 7.767, 21.799], [2.968, 6.216, 21.046], [7.062, 6.409, 15.555], [9.403, 4.095, 18.527], [2.098, 9.59, 14.718]]}, "structure_after_r2SCAN": {"cell_angstrom": [10.5, 10.5, 31.0], "elements": "O Si O Si O O O Si Si Si Si O O O O O O O Si O O O O O O O O Si Si O O O Si Si Si Si O O O O O Si O Si Si O O Si O O O Si Si Si O O Si O O O O O O O O O O Si Si O O Si O O O Hf Hf O O O O Hf Hf O O Hf O O O Hf Hf O Hf O O O O O O Hf Hf Hf O Hf Hf O O O O O O O O O Hf Hf Hf O O O O Hf Hf O O O Hf O O Hf O Hf Hf O Hf O O O O Hf O O O O V O O O O O O O O V O O O W W O O W O O O O V W O O O O V O", "tags": "000111001000100001110011001000101100001100001110000111111100111110111110122111221122221221111121112222111211111111122221222222111121212122122222111111111111111111111111111111", "positions_angstrom": [[5.39, 8.342, 6.081], [2.246, 3.444, 6.165], [2.34, 6.485, 8.149], [3.569, 8.963, 11.13], [9.095, 5.24, 10.939], [7.042, 8.369, 13.629], [1.194, 2.421, 5.447], [0.856, 8.887, 6.663], [7.783, 4.507, 10.329], [4.861, 2.137, 6.779], [2.404, 6.354, 6.52], [0.125, 1.775, 7.772], [9.5, 9.557, 10.804], [1.341, 10.381, 6.226], [5.27, 7.155, 8.396], [6.27, 3.005, 6.791], [5.158, 4.375, 8.64], [3.206, 3.701, 10.084], [1.956, 1.147, 11.344], [5.411, 6.499, 13.221], [3.773, 2.955, 5.872], [7.704, 4.504, 8.675], [9.091, 10.02, 13.44], [3.981, 4.662, 12.296], [3.962, 6.274, 6.151], [1.108, 8.76, 8.261], [2.529, 8.077, 10.283], [6.443, 4.4, 7.644], [5.823, 9.786, 6.694], [7.312, 9.922, 6.106], [7.264, 0.393, 10.306], [1.628, 7.661, 5.925], [5.537, 5.113, 12.425], [6.919, 1.777, 11.027], [0.986, 2.712, 8.752], [5.941, 8.342, 9.252], [6.418, 5.698, 6.652], [5.719, 9.681, 8.323], [3.133, 0.034, 11.12], [0.578, 8.46, 12.707], [4.353, 1.982, 8.33], [0.433, 1.247, 6.269], [5.031, 0.62, 6.221], [8.786, 10.09, 6.658], [10.175, 9.771, 12.27], [5.057, 8.631, 10.592], [3.435, 8.44, 12.669], [1.553, 7.498, 9.162], [9.752, 8.802, 6.395], [9.444, 0.815, 5.806], [1.853, 4.984, 5.83], [2.72, 3.926, 11.609], [0.145, 5.133, 10.464], [6.081, 7.33, 14.409], [0.704, 0.509, 12.139], [2.467, 2.436, 12.207], [8.068, 9.309, 14.48], [5.464, 2.409, 10.612], [0.121, 3.906, 9.399], [8.699, 10.322, 8.274], [7.515, 8.334, 9.61], [6.436, 5.162, 11.045], [1.652, 8.851, 17.105], [0.404, 6.607, 9.841], [1.488, 1.68, 9.895], [2.088, 3.343, 7.764], [1.334, 4.799, 11.553], [8.295, 9.783, 9.746], [4.554, 3.111, 9.451], [7.978, 2.94, 10.682], [7.064, 1.487, 12.604], [5.295, 6.881, 6.794], [7.403, 2.369, 15.381], [7.457, 0.833, 25.569], [7.128, 9.583, 23.756], [4.628, 5.848, 21.269], [4.624, 2.653, 21.48], [3.262, 4.103, 21.22], [9.897, 0.838, 25.518], [4.6, 9.589, 23.559], [8.436, 4.135, 21.935], [5.9, 1.035, 16.305], [0.766, 4.333, 24.044], [2.206, 4.332, 25.571], [4.647, 7.837, 25.518], [8.602, 6.083, 25.144], [0.498, 4.479, 21.913], [7.456, 4.333, 25.573], [1.879, 2.583, 23.757], [9.68, 2.625, 21.435], [9.058, 5.904, 21.623], [0.541, 9.658, 19.938], [1.979, 6.907, 16.848], [5.482, 7.803, 21.582], [2.206, 0.832, 25.57], [5.505, 2.48, 19.741], [0.068, 3.805, 17.851], [0.468, 0.765, 21.961], [7.129, 2.584, 23.757], [3.351, 6.082, 25.146], [3.352, 9.581, 25.144], [6.016, 4.334, 24.046], [5.138, 1.846, 14.42], [1.605, 4.612, 20.173], [9.634, 9.572, 21.408], [1.878, 9.583, 23.756], [5.228, 9.817, 17.474], [5.718, 4.337, 21.98], [2.785, 3.546, 18.697], [3.45, 5.312, 16.707], [2.103, 7.078, 14.782], [5.17, 3.024, 17.075], [5.851, 0.943, 21.953], [9.908, 5.363, 19.816], [1.74, 0.768, 20.236], [0.765, 0.833, 24.045], [8.602, 2.583, 25.146], [9.897, 4.338, 25.515], [9.851, 2.59, 23.56], [7.314, 6.226, 20.418], [7.457, 7.833, 25.57], [0.766, 7.833, 24.042], [8.602, 9.583, 25.145], [2.206, 7.831, 25.569], [9.85, 9.592, 23.559], [9.85, 6.092, 23.559], [4.675, 9.814, 21.444], [0.404, 7.79, 21.744], [8.591, 0.841, 21.095], [7.096, 1.35, 19.698], [1.879, 6.081, 23.756], [1.676, 7.899, 20.136], [6.016, 7.833, 24.045], [3.365, 1.031, 21.362], [6.015, 0.832, 24.044], [7.128, 10.244, 15.366], [7.129, 6.082, 23.758], [9.897, 7.838, 25.515], [0.833, 2.618, 20.202], [3.351, 2.582, 25.146], [4.601, 2.589, 23.562], [4.646, 4.337, 25.517], [4.647, 0.834, 25.517], [4.6, 6.092, 23.561], [2.031, 8.39, 13.726], [4.881, 5.302, 19.246], [0.043, 6.481, 16.58], [8.928, 8.216, 15.392], [6.24, 9.763, 20.122], [7.146, 1.053, 17.861], [6.471, 7.655, 18.399], [4.989, 8.045, 15.412], [8.338, 5.201, 17.313], [5.22, 8.207, 17.186], [6.377, 4.146, 13.405], [3.09, 9.238, 20.398], [2.297, 0.702, 18.36], [4.207, 4.244, 17.92], [8.876, 6.363, 15.816], [3.811, 7.652, 17.842], [3.742, 0.747, 16.113], [7.159, 8.033, 20.095], [8.67, 8.785, 19.548], [8.541, 2.943, 19.524], [9.228, 5.473, 14.426], [1.607, 6.333, 18.821], [6.564, 2.505, 13.964], [2.14, 10.643, 16.613], [0.88, 1.157, 16.08], [8.223, 8.049, 21.828], [2.736, 6.48, 21.07], [6.94, 6.501, 15.527], [9.229, 4.303, 18.532], [2.086, 9.725, 14.671]]}, "notes_on_the_results": {"note": "This is one small cell. Its step scatters from cell to cell by 0.6 to 1.2 V, depending on the layer, so only the mean of many is a prediction. A state's shares are as the DFT code divides it among the atoms, and another division would give other shares. In 26 of the 107 cells in the mean, cutting 3 bonds or fewer would part the two films. The other 81 have a mean shift of −0.27 ± 0.08 V."}, "run_times": ["melt and quench of 2 cells with the learned potential PET-MAD, 64 runs (174 atoms): 2,150 to 5,982 s each on 4 vCPUs (AMD EPYC, Intel Xeon).", "r²SCAN relaxation, 128 runs (174 atoms): 134 to 1,128 s each on 16 vCPUs (AMD EPYC, Intel Xeon).", "HSE06 single point (174 atoms): 727 s on 16 vCPUs (AMD EPYC)."]}